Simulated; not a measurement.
{"formula": "NbNi4Zn", "space_group": "F-43m", "property": "electric field gradients and quadrupole couplings", "method": {"name": "r²SCAN", "program": "our DFT code", "known_error": "In our tests on 74 crystals, none a known magnet or with a U, 83 quadrupole couplings lay typically 10% from the measured ones, but small ones can be far off, and in four salts with nearly degenerate d orbitals Fe's Mössbauer splittings were mostly 1.6 to 3 times too large."}, "notes": ["The gradients are for atoms at rest. Vzz is the tensor's principal value of largest size. A coupling is the size of eQVzz/h, for the isotope's tabulated quadrupole moment Q (Stone, IAEA, INDC(NDS)-0833, 2021).", "The gradient at Ni is less sure than the known error says. In our repeats of gradients over 0.3 × 10²¹ V/m² that passed our other checks, our DFT code's and VASP's sizes differed by over a quarter at 17 of 48 sites of Ni and 12 of 44 of Ir, against 4% of all others.", "The gradients are those of the magnetic state, whose order, uneven filling of the orbitals or slight distortion can give a site a gradient or an asymmetry that the structure's symmetry forbids. Where it makes a site's atoms differ, the largest is given. An NQR line leaves out the hyperfine field of that order, which would split it."], "caution": "The crystal's structure or ground state is in some doubt; see the notes after the results.", "structure": {"cell": {"a": 6.617}, "sites": [["Nb", "4a", 0, 0, 0], ["Ni", "16e", 0.6247, 0.6247, 0.6247], ["Zn", "4c", 0.25, 0.25, 0.25]], "relaxed_in": "r²SCAN", "starting_structure": "a calculated one from the Alexandria database"}, "values": {"sites": {"Nb": {"Vzz_1e21_V_per_m2": 0.0}, "Ni": {"Vzz_1e21_V_per_m2": -4.7, "asymmetry": 0.0, "Vzz_axis": "along ⟨111⟩", "isotope": "61Ni", "quadrupole_coupling_size_MHz": 18.4, "highest_NQR_line_MHz": 9.21}, "Zn": {"Vzz_1e21_V_per_m2": 0.0}}}, "ground_state": {"method": "r²SCAN", "program": "our DFT code", "energy_above_hull_meV_per_atom": 74, "magnetic_order": "ferromagnetic", "kind_of_order_is_decided_in_this_method": false}, "notes_on_the_results": {"notes": ["Among the atoms of Ni, Vzz lies along 4 different directions.", "By Löwdin's projections, Ni's d orbitals hold 8.86 electrons, and dxy + dx²−y² − (dxz + dyz)/2 − dz² is +0.01, with z along the axis of Vzz. These counts move charge from anions to cations, so they compare only between sites with like neighbours, and to about 0.03 electron. A positive imbalance makes Vzz more positive, but uneven p orbitals, which aren't counted, often outweigh it.", "The remaining notes are on the crystal's structure and ground state.", "The magnetic order is undecided, since the lowest states are too close to rank with confidence. DFT often gives a metal weak moments that the real one lacks, so this one's may not be real."]}, "run_times": {"this_property": ["Our DFT code, r²SCAN single point with electric field gradients (6 atoms, 5,488 k-points, spin-polarised): 26 s on 16 vCPUs (AMD EPYC).", "Our DFT code, r²SCAN single point with electric field gradients (6 atoms, 14×14×14 k-mesh, spin-polarised): 2.5 min on 4 vCPUs (Intel Xeon).", "Our DFT code, r²SCAN single point (6 atoms, 11×11×11 k-mesh, spin-polarised): 78 s on 4 vCPUs (Intel Xeon).", "Together these used 22 vCPU-minutes."]}}